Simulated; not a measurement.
{"formula": "Sr2ZnMoO6", "space_group": "I4/m", "property": "electric field gradients and quadrupole couplings", "method": {"name": "r²SCAN", "program": "dft", "known_error": "In our tests on 74 crystals, 83 quadrupole couplings of various elements lay typically 10% from the measured ones, and within 25% four times in five, though small ones can be far off."}, "notes": ["The gradients are for atoms at rest. Vzz is the tensor's principal value of largest size. A coupling is the size of eQVzz/h, for the isotope's tabulated quadrupole moment Q (Stone, IAEA, INDC(NDS)-0833, 2021). A site's number counts its element's sites in the structure's order.", "The remaining notes are on the crystal's structure and ground state.", "The gap in r²SCAN is typically 20 to 30% too narrow, by our tests."], "structure": {"cell": {"a": 5.562, "c": 8.019}, "sites": [["Sr", "4d", 0, 0.5, 0.25], ["Zn", "2a", 0, 0, 0], ["Mo", "2b", 0, 0, 0.5], ["O", "4e", 0, 0, 0.2607], ["O", "8h", 0.2188, 0.3021, 0]], "relaxed_in": "r²SCAN", "starting_structure": "a measured one from the Crystallography Open Database"}, "values": {"sites": {"Sr": {"Vzz_1e21_V_per_m2": -4.48, "asymmetry": 0.0, "isotope": "87Sr", "quadrupole_coupling_size_MHz": 33.0, "highest_NQR_line_MHz": 5.5}, "Zn": {"Vzz_1e21_V_per_m2": 0.65, "asymmetry": 0.0, "Vzz_axis": "along c (towards a neighbouring O)", "isotope": "67Zn", "quadrupole_coupling_size_MHz": 1.92, "highest_NQR_line_MHz": 0.577}, "Mo": {"Vzz_1e21_V_per_m2": 1.4, "asymmetry": 0.0, "isotope": "95Mo", "quadrupole_coupling_size_MHz": 0.746, "highest_NQR_line_MHz": 0.224}, "O1": {"Vzz_1e21_V_per_m2": 2.19, "asymmetry": 0.0, "isotope": "17O", "quadrupole_coupling_size_MHz": 1.35, "highest_NQR_line_MHz": 0.406}, "O2": {"Vzz_1e21_V_per_m2": 2.44, "asymmetry": 0.23, "isotope": "17O", "quadrupole_coupling_size_MHz": 1.51, "highest_NQR_line_MHz": 0.448}}}, "ground_state": {"method": "r²SCAN", "program": "dft", "energy_above_hull_meV_per_atom": 3, "magnetic_order": "none"}, "run_times": {"this_property": ["r²SCAN single point with electric field gradients (10 atoms, 300 k-points): 5 s on 4 vCPUs (AMD EPYC)."]}}